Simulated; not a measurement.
{"formula": "Ga2O3", "space_group": "C2/m", "property": "spin–orbit splittings at the band edges", "method": {"name": "r²SCAN with spin–orbit coupling", "program": "dft", "known_error": "In our tests on 11 semiconductors with no atom heavier than tellurium, r²SCAN's split-off energies were typically 5% under the measured ones (in Carrier and Wei, arXiv:cond-mat/0403409), while its gaps are usually too narrow, and its spin splittings have had only one test against measurement (Sakano et al., arXiv:1205.3005)."}, "notes": ["The bands, and so the gap, were made self-consistent with spin–orbit coupling, with no atom moved.", "The crystal has an inversion, which with time reversal keeps every level twofold, so no band's spins are split.", "Coordinates of k are in the reciprocal axes of the conventional cell.", "The remaining notes are on the crystal's structure and ground state.", "The gap in r²SCAN is typically 20 to 30% too narrow, by our tests."], "structure": {"cell": {"a": 12.257, "b": 3.039, "c": 5.808, "beta": 103.8}, "sites": [["Ga", "4i", 0.0905, 0, 0.2948], ["Ga", "4i", 0.3413, 0, 0.1855], ["O", "4i", 0.1642, 0, 0.6091], ["O", "4i", 0.1733, 0, 0.0635], ["O", "4i", 0.4963, 0, 0.7562]], "relaxed_in": "r²SCAN", "starting_structure": "a measured one from the Crystallography Open Database"}, "values": {"r²SCAN_gap_without_the_coupling_eV": 3.02, "r²SCAN_gap_with_the_coupling_eV": 3.02, "valence_top_at": "near k = (0.99, 0.09, −0.5)", "conduction_bottom_at": "Γ", "valence_spin_splitting_meV": 0, "valence_spin_splitting_coefficient_α_eV_Å": 0, "conduction_spin_splitting_meV": 0, "conduction_spin_splitting_coefficient_α_eV_Å": 0}, "measured": ["The measured band gap is 4.85 eV, at an unstated temperature, taken here to be of the form with space group C2/m (quoted by Barbosa et al., arXiv:1908.09569, 2019).", "Another published value of the band gap is 4.55 eV, at room temperature, by reflection electron energy loss spectroscopy, on a homoepitaxial film, taken here to be of the form with space group C2/m (Wakabayashi et al., Applied Physics Letters, 2018).", "A measured gap includes the effects of vibrations and of spin–orbit coupling, which usually narrow it, and an optical one is lower again by the exciton's binding. Where the gap is indirect, a value that isn't said to be direct or indirect may be the lowest direct gap.", "Measured: band gap 4.6 eV (beta, monoclinic, powder, 300 K, diffuse reflectance).", "Measured: band gap 4.7 eV (β, approximate).", "Measured: band gap 4.8 eV (β, 298 K)."], "ground_state": {"method": "r²SCAN", "program": "dft", "energy_above_hull_meV_per_atom": 0, "magnetic_order": "none"}, "notes_on_the_results": {"notes": ["Without the coupling, neither edge is a threefold level that lies clear of the other bands, so no split-off energy is given."]}, "run_times": {"this_property": ["r²SCAN+SOC single point with band energies (10 atoms, 96 k-points, with a search for the band edges): 43 s on 16 vCPUs (AMD EPYC)."]}}